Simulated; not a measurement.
{"formula": "Ag2HgSnTe2Se2", "space_group": "C2", "property": "Seebeck coefficient against doping and temperature", "of": {"carriers": "electrons"}, "method": {"name": "Boltzmann equation at a constant relaxation time, on HSE06's bands with spin–orbit coupling, as our own script fitted them to its levels and r²SCAN's", "program": "The DFT code and BoltzTraP2 26.3.1", "known_error": "In our tests on five undoped semimetals at 300 K, it had the wrong sign in two, and missed the measured coefficients by 8 to 79 μV/K, while it gave another, Fe₂VAl, a false gap of about 1 eV. In later tests with the DFT code on ScAs and WSi₂, whose bands overlap by over 1 eV, it had the right signs, and missed their small coefficients by up to 7 μV/K. In our tests on 16 doped crystals with gaps under 1 eV in r²SCAN, it missed 66 measured coefficients by 20 μV/K in the median, and nine in ten by under 70."}, "notes": ["BoltzTraP2 interpolated the bands from 419 k-points that symmetry leaves distinct, and misses further points near the edges by about 3 meV.", "The undoped values hang on the gap, and the coefficient above all on the assumption that electrons and holes have the same relaxation time. At 300 K they hold only for a perfect crystal, since a real one's defects can outnumber so few carriers.", "Each mass is that of one parabolic band with as many electrons and the same conductivity or Seebeck coefficient. Those are of the electrons alone, and count the undoped crystal's own among them.", "The values without an axis are for grains of all orientations side by side. In so low a symmetry the axes are the conductivity's principal ones, which are found anew at each doping and temperature.", "While one sign of carrier conducts, the coefficient depends on how the relaxation time changes with energy, and not on its length. The second set of values has scattering in proportion to the density of states, which in doped crystals missed measurements by more, nearly always falling short, and sometimes had the wrong sign.", "Doping only moves the Fermi level in the static crystal's bands, which is crude at 10²¹ per cm³. Phonon drag and polarons are left out, and whether the crystal can be so doped or so heated isn't calculated.", "The remaining notes are on the crystal's structure and ground state.", "r²SCAN+rVV10 puts Cu's and Ag's filled d levels too high, so such a compound's gap is typically 0.6 to 1.1 eV too narrow, and can close.", "With spin–orbit coupling a gap in r²SCAN+rVV10 is usually too narrow, so it needn't be nearer the real one than the gap without."], "caution": "Some of these results are doubtful; see the notes after them.", "values": {"net_doping_per_cm3": [1e+18, 1e+19, 1e+20, 1e+21], "seebeck_coefficient_microvolt_per_K": {"300 K": [-166, -52, null, null], "600 K": [-231, -107, -79, null], "900 K": [-168, -161, -113, null]}, "seebeck_coefficient_with_scattering_by_density_of_states_microvolt_per_K": {"300 K": [-128, -5, null, null], "600 K": [-182, -32, 31, null], "900 K": [-159, -65, 24, null]}, "seebeck_coefficient_by_axis_microvolt_per_K": {"best conducting": {"300 K": [-159, -53, null, null], "600 K": [-225, -103, -84, null], "900 K": [-163, -167, -119, null]}, "second": {"300 K": [-169, -50, null, null], "600 K": [-231, -110, -79, null], "900 K": [-168, -158, -113, null]}, "third": {"300 K": [-172, -53, null, null], "600 K": [-238, -108, -73, null], "900 K": [-175, -160, -104, null]}}, "conductivity_over_relaxation_time_1e18_per_ohm_m_s": {"300 K": [0.34, 2.4, null, null], "600 K": [0.33, 2.2, 12, null], "900 K": [0.68, 2.1, 12, null]}, "conductivity_over_relaxation_time_by_axis_1e18_per_ohm_m_s": {"best conducting": {"300 K": [0.39, 2.5, null, null], "600 K": [0.36, 2.3, 14, null], "900 K": [0.72, 2.1, 13, null]}, "second": {"300 K": [0.34, 2.5, null, null], "600 K": [0.33, 2.3, 13, null], "900 K": [0.69, 2.1, 12, null]}, "third": {"300 K": [0.3, 2.2, null, null], "600 K": [0.3, 2.1, 11, null], "900 K": [0.63, 1.9, 10, null]}}, "undoped_seebeck_coefficient_microvolt_per_K": {"300 K": -407, "600 K": -209, "900 K": -144}, "undoped_seebeck_coefficient_with_scattering_by_density_of_states_microvolt_per_K": {"300 K": -570, "600 K": -274, "900 K": -175}, "undoped_seebeck_coefficient_by_axis_microvolt_per_K": {"best conducting": {"300 K": -425, "600 K": -210, "900 K": -139}, "second": {"300 K": -354, "600 K": -192, "900 K": -138}, "third": {"300 K": -448, "600 K": -230, "900 K": -156}}, "undoped_conductivity_over_relaxation_time_1e18_per_ohm_m_s": {"300 K": 0.0019, "600 K": 0.12, "900 K": 0.59}, "undoped_conductivity_over_relaxation_time_by_axis_1e18_per_ohm_m_s": {"best conducting": {"300 K": 0.0022, "600 K": 0.13, "900 K": 0.62}, "second": {"300 K": 0.0019, "600 K": 0.12, "900 K": 0.59}, "third": {"300 K": 0.0016, "600 K": 0.11, "900 K": 0.54}}, "undoped_carriers_of_each_sign_per_cm3": {"300 K": 4800000000000000.0, "600 K": 3.5e+17, "900 K": 2.1e+18}, "fermi_level_above_the_conduction_band_bottom_eV": {"300 K": [0.03, 0.19, null, null], "600 K": [-0.01, 0.17, 0.48, null], "900 K": [-0.01, 0.13, 0.44, null]}, "conductivity_mass_in_electron_masses": {"300 K": [0.082, 0.12, null, null], "600 K": [0.096, 0.13, 0.23, null], "900 K": [0.12, 0.14, 0.24, null]}, "seebeck_mass_in_electron_masses": {"300 K": [0.071, 0.081, null, null], "600 K": [0.075, 0.091, 0.3, null], "900 K": [0.094, 0.11, 0.3, null]}, "highest_power_factor_over_relaxation_time_1e10_W_per_m_K2_s": {"300 K": 2.4, "600 K": 8.4, "900 K": 18}, "doping_at_that_power_factor_per_cm3": {"300 K": 1e+20, "600 K": 1e+20, "900 K": 1e+20}, "seebeck_coefficient_at_that_power_factor_microvolt_per_K": {"300 K": -44, "600 K": -79, "900 K": -107}, "with_a_coefficient_of_at_least_100_microvolt_per_K": {"highest_power_factor_over_relaxation_time_1e10_W_per_m_K2_s": {"300 K": 0.95, "600 K": 2.6}, "doping_at_that_power_factor_per_cm3": {"300 K": 1e+18, "600 K": 1e+19}, "seebeck_coefficient_at_that_power_factor_microvolt_per_K": {"300 K": -157, "600 K": -100}}, "gap_of_these_bands_eV": 0.32}, "structure": {"cell": {"a": 13.912, "b": 6.209, "c": 6.188, "beta": 115.49}, "sites": [["Ag", "4c", 0.248, 0, 0.2865], ["Hg", "2a", 0, 0.5561, 0], ["Sn", "2b", 0, 0.0571, 0.5], ["Te", "4c", 0.1367, 0.7865, 0.861], ["Se", "4c", 0.1193, 0.2726, 0.3583]], "relaxed_in": "r²SCAN+rVV10", "starting_structure": "a calculated one from the Open Quantum Materials Database"}, "ground_state": {"method": "r²SCAN+rVV10", "program": "dft", "energy_above_hull_meV_per_atom": 39, "magnetic_order": "none"}, "notes_on_the_results": {"notes": ["The bands are r²SCAN's, corrected by a fit to HSE06's own levels at 49 k-points. Near the edges the fit misses a point that is left out of it by about 12 meV, on average.", "The bands have a gap of 0.32 eV, against a gap of 0.04 eV in r²SCAN with spin–orbit coupling. HSE06 was made self-consistent on a thin k-mesh, which can widen a narrow gap by about 0.05 eV.", "Within 0.3 eV of their bottom, the conduction bands have minima at Γ (one valley). Near the valence band's top the fit misses one of HSE06's own levels by 34 meV.", "The undoped crystal's own electrons and holes change the coefficient by 10 μV/K or more up to 10¹⁸ per cm³ at 600 K and up to 10¹⁸ at 900 K, and the second set's often at heavier doping and lower temperature too. Those values hang on the gap, and on giving electrons and holes the same relaxation time.", "A null Seebeck coefficient at one doping is where the Fermi level would lie over 0.5 eV beyond the gap, which wasn't calculated.", "The highest power factor is sought among the dopings of 10¹⁷ to 10²¹ per cm³ that give the coefficient the carriers' own sign, and leave the Fermi level within 0.5 eV of the gap. At 300, 600 and 900 K it is still rising at one of those limits. At 300 and 600 K its coefficient is under 100 μV/K in size, so the carriers' own conduction of heat would leave a poor thermoelectric.", "The remaining notes are on the crystal's structure and ground state.", "The crystal's relaxation moved far from the starting structure."]}, "run_times": {"this_property": ["r²SCAN single point, 2 runs (8 atoms): 8 s (36 k-points) and 21 s (144 k-points) on 4 vCPUs (AMD EPYC).", "r²SCAN single point with band energies (8 atoms, 96 k-points, bands at 141 k-points): 19 s on 16 vCPUs (AMD EPYC).", "r²SCAN single point with band energies, 2 runs (8 atoms, 96 k-points, bands at 5 k-points): 23 to 25 s each on 4 vCPUs (AMD EPYC).", "r²SCAN+SOC single point with band energies, 10 runs (8 atoms, 75 k-points): from 20 s (bands at 7 k-points) to 62 s (bands at 78 k-points) on 16 vCPUs (AMD EPYC), summing to 7.1 min.", "Gaussian-process model of a hybrid's correction to the bands, 4 runs: 2 s each on 4 vCPUs (AMD EPYC), summing to 8 s.", "HSE06+SOC single point with band energies, 3 runs (8 atoms, 16 k-points, light settings): from 3.8 min (bands at 12 k-points) to 5.6 min (bands at 18 k-points) on 16 vCPUs (AMD EPYC), summing to 14 min.", "BoltzTraP2, band interpolation and Boltzmann transport (8 atoms, 8 bands, 419 irreducible k-points): 15 s on 4 vCPUs (AMD EPYC).", "BoltzTraP2, band interpolation and search for valleys (8 atoms, 8 bands, 419 irreducible k-points): 13 s on 4 vCPUs (AMD EPYC).", "Together these used 5.7 vCPU-hours."]}}